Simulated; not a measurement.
{"formula": "GdHIBr", "space_group": "P6_3mc", "property": "one free layer's structure and bands, and the energy to peel it off the crystal", "method": {"name": "r²SCAN+rVV10, with HSE06 for the gap that is marked so", "program": "dft", "known_error": "Layers with moments or a Hubbard U are all but untested against measurement, and in our tests of r²SCAN+rVV10 on others its exfoliation energies lay within the wide scatter of measurements for three crystals and 35% under the one measurement for a fourth, the gaps of 11 monolayers were on average a fifth narrower than tunnelling spectra give on a substrate (which itself narrows them), and the ionisation energies of three dichalcogenides were within 0.15 eV of the usual values on a substrate, so that with the narrow gaps their affinities came out 0.4 to 0.6 eV too large, while wide-gap BN's ionisation energy was 1.5 eV too small. Those tests were all without HSE06."}, "notes": ["The gap is called direct or indirect in the zone of the layer's magnetic cell.", "X lies along the layer's a, and Y along its b.", "The layer is polar, so its ionisation energies and affinities are for its lower face and then its upper one, by the heights in its structure.", "The layer's other figures leave out spin–orbit coupling.", "The free layer keeps the order of spins that it has within the crystal, and no other was tried.", "The shortest contact between the crystal's layers is I–Br.", "The layer was relaxed with about 14 Å of vacuum between its images, keeping its symmetry, and wasn't tested for distortions or unstable vibrations. Its cell is converged to about 0.3% by its stress, with any steps made between relaxations in fixed cells.", "The space group and the ground state are the bulk crystal's, as are the sizes of the errors in the later notes, though their warnings about the method hold for the layer too.", "The remaining notes are on the crystal's structure and ground state.", "The gap of a halide in r²SCAN+rVV10 is typically 25 to 35% too narrow, by our tests.", "With spin–orbit coupling a gap in r²SCAN+rVV10 is usually too narrow, so it needn't be nearer the real one than the gap without.", "r²SCAN+rVV10 can choose the wrong magnetic order, or give one to a crystal that really has none."], "caution": "Some of these results are doubtful; see the notes after them.", "structure": {"free_layer": {"layer_group_in_its_standard_setting": "p3m1", "cell": {"a": 6.835, "b": 7.892, "gamma": 90.0}, "columns": ["element", "x", "y", "height_Å", "moment_within_its_sphere_μB"], "atoms": [["Gd", 0.1667, 0.25, 0.139, 6.88], ["Gd", 0.1667, 0.75, 0.139, -6.88], ["Gd", 0.6667, 0.0, 0.139, 6.88], ["Gd", 0.6667, 0.5, 0.139, -6.88], ["H", 0.0001, 0.0, 0.101, -0.01], ["H", 0.0001, 0.5, 0.101, 0.01], ["H", 0.5001, 0.25, 0.101, -0.01], ["H", 0.5001, 0.75, 0.101, 0.01], ["I", 0.3334, 0.0, -2.02, -0.01], ["I", 0.3334, 0.5, -2.02, 0.01], ["I", 0.8334, 0.25, -2.02, -0.01], ["I", 0.8334, 0.75, -2.02, 0.01], ["Br", 0.3333, 0.0, 2.02, -0.01], ["Br", 0.3333, 0.5, 2.02, 0.01], ["Br", 0.8334, 0.25, 2.02, -0.01], ["Br", 0.8334, 0.75, 2.02, 0.01]], "relaxed_in": "r²SCAN+rVV10"}, "bulk_crystal": {"cell": {"a": 3.946, "c": 14.706}, "sites": [["Gd", "2a", 0, 0, 0], ["H", "2b", "1/3", "2/3", 0.0022], ["I", "2b", "1/3", "2/3", 0.6463], ["Br", "2b", "1/3", "2/3", 0.3719]], "relaxed_in": "r²SCAN+rVV10", "starting_structure": "a calculated one from the Open Quantum Materials Database"}}, "values": {"exfoliation_energy_meV_per_Å2": 14.3, "exfoliation_energy_meV_per_atom": 48, "layer_band_gap_eV": 3.09, "layer_gap_is_direct": null, "layer_least_direct_gap_eV": 3.1, "layer_least_direct_gap_at": "a point 0.2 of the way from Γ to Y", "layer_band_gap_hse06_eV": 4.38, "layer_band_gap_with_spin_orbit_eV": 2.62, "layer_ionisation_energy_eV": [6.5, 6.68], "layer_electron_affinity_eV": [3.41, 3.59], "layer_step_in_vacuum_level_eV": 0.18, "layer_magnetic_order": "antiferromagnetic", "layer_thickness_between_outermost_nuclei_Å": 4.04, "layer_strain_when_freed_percent": 0.0, "layer_spacing_in_the_crystal_Å": 7.35, "shortest_contact_between_layers_Å": 4.02}, "ground_state": {"method": "r²SCAN+rVV10", "program": "dft", "energy_above_hull_meV_per_atom": 5, "magnetic_order": "antiferromagnetic"}, "notes_on_the_results": {"notes": ["The layer's gap comes out indirect, with its valence top at a point 0.2 of the way from Γ to Y and its conduction bottom at X, but by under 0.1 eV, too little for the method to settle.", "In HSE06, by the DFT code, at the same positions and without spin–orbit coupling or a dipole correction, the layer's gap is 4.38 eV. The crystal's gap in HSE06 is 4.12 eV.", "In the DFT code's r²SCAN+rVV10, with no dipole correction, the layer's gap is 2.62 eV with spin–orbit coupling and 3.09 eV without. The run with the coupling was started with the spins along the layer's normal.", "The cell given is the layer's magnetic one, with 4 times the area of its chemical cell.", "The remaining notes are on the crystal's structure and ground state.", "The ground state's band edges weren't searched for again with spin–orbit coupling, so its gap with that may be too wide."]}, "run_times": {"this_property": ["r²SCAN+rVV10 single point, 7 runs (spin-polarised): from 10 s (16 atoms, 12 k-points, cell with vacuum) to 47 s (32 atoms, 24 k-points) on 16 vCPUs, summing to 3.0 min.", "r²SCAN+rVV10 relaxation in a fixed cell, 4 runs (spin-polarised): from 11 s (16 atoms, 12 k-points, cell with vacuum, 4 steps) to 42 s (32 atoms, 24 k-points, 2 steps) on 16 vCPUs, summing to 1.7 min.", "r²SCAN+rVV10 single point with band energies, 7 runs (16 atoms, spin-polarised, cell with vacuum): from 25 s (9 k-points, bands at 16 k-points) to 92 s (12 k-points, bands at 53 k-points) on 16 vCPUs, summing to 6.8 min.", "HSE06 single point with band energies, 2 runs (spin-polarised): 71 s (32 atoms, 8 k-points, bands at 1 k-point) and 86 s (16 atoms, 9 k-points, bands at 6 k-points, cell with vacuum) on 32 vCPUs (AMD EPYC).", "r²SCAN+rVV10+SOC single point with band energies, 2 runs (16 atoms, 9 k-points, cell with vacuum): 45 s (bands at 16 k-points) and 59 s (with a search for the band edges over many further k-points) on 16 vCPUs.", "Together these used 4.9 vCPU-hours."]}}